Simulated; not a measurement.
{"formula": "Ba5V3O12F", "space_group": "P6_3/m", "property": "point defect", "of": {"defect": "Si on V's site"}, "method": {"name": "r²SCAN supercell at one k-point, searched from several starting structures in PBEsol, corrected for its size, and set against HSE06's band edges", "program": "VASP 6.6.1, with our DFT code for the band edges and the permittivity, and pydefect 0.10.1 for the correction", "known_error": "Twenty-four acceptors' levels were 0.26 eV from measured ones on average, and mostly too deep; formation energies were 0.5 eV off for Schottky and Frenkel pairs, nearly all in halides, and a like calculation of neutral oxygen vacancies was 0.8 eV off."}, "notes": ["Charges from +1 to −1 were calculated, in a supercell of 84 atoms whose images lie 10.4 Å apart. There, at one mean-value k-point, away from Γ, VASP relaxed nine defect structures with PBEsol, and then, with r²SCAN, the best at each charge that the defect held. A relaxation stops, often at its first step in the second functional, once it is predicted to gain under 4 meV more in the first or 8 meV in the second, and that gain is counted. One that runs out of steps may have up to 50 meV left. The size correction (after Kumagai and Oba) uses a static permittivity of 10.0 to 10.6 by axis.", "Only the nearest neighbours are listed, so longer bonds may be left out.", "The remaining notes are on the crystal's structure and ground state.", "In our tests on thirteen oxides of pentavalent V, the gap in r²SCAN was from 13% narrower than the measured one to 30% wider, and more often wider."], "caution": "Some of these results are doubtful; see the notes after them.", "values": {"stable_charges": null, "transition_levels": null}, "structure": {"cell": {"a": 10.448, "c": 7.871}, "sites": [["Ba", "4f", "1/3", "2/3", 0.0006], ["Ba", "6h", 0.0151, 0.2552, 0.25], ["V", "6h", 0.4015, 0.3677, 0.25], ["O", "6h", 0.1549, 0.6739, 0.25], ["O", "6h", 0.5339, 0.1249, 0.25], ["O", "12i", 0.0918, 0.3466, 0.5765], ["F", "2a", 0, 0, 0.25]], "relaxed_in": "r²SCAN", "starting_structure": "a calculated one from the Materials Cloud three-dimensional crystals database, as copied in the data set Massive Atomic Diversity"}, "ground_state": {"method": "r²SCAN", "program": "our DFT code", "energy_above_hull_meV_per_atom": 0, "magnetic_order": "none"}, "notes_on_the_results": {"notes": ["The band edges are HSE06's, by our DFT code, 5.7 eV apart. Aligned by the mean electrostatic potential, HSE06's valence-band top lies 0.71 eV below r²SCAN's, and its conduction-band bottom 0.56 eV above r²SCAN's, whose gap is 4.41 eV with the supercell's settings. Unless it is said below, a deep level stays put while those edges move, so its depth changes by that edge's shift.", "The defect's levels aren't settled, since at a charge of +1 a run didn't finish or didn't settle.", "The study goes on without counting those runs of the defect, so none of the numbers below is settled. As the Fermi level rises through the gap, the defect's charge goes from 0 to −1. (0/−1) lies 2.20 eV above the valence-band top and 3.48 eV below the conduction-band bottom: its hole traps itself on a pair of O that were 2.67 Å apart. That comes from the closed shell's own orbital, counted from the band edge, which avoids the self-interaction that spreads such a carrier. This level moves with that edge, so HSE06's shift is no part of its depth. A missing state could only deepen the acceptor level.", "At a charge of −1, it has 4 O at 1.65 Å, where V had 4 O at 1.71 Å. At a charge of 0 the defect has the trapped hole. It is shared by two O, which close from 2.67 to 2.39 Å and hold 46% and 44% of its orbital.", "Formation energy, not settled: 0.15 eV with the Fermi level in mid-gap (0.79 eV at the valence-band top and −2.69 eV at the conduction-band bottom), under the conditions of growth that favour the defect most, with chemical potentials, counted from the elements at 0 K, of −7.38 eV for Si and −7.76 eV for V, in equilibrium with O₂ gas at 1000 K and 1 bar, solid BaF₂ from the Materials Project, solid Ba₂SiO₄ from the Materials Project and solid BaSiO₃ from the Materials Project. Where the energy is below zero, the defect would form until it had moved the Fermi level.", "At a charge of 0 the defect can capture an electron from the conduction-band bottom, which frees 3.48 eV. Its luminescence isn't settled, since its levels aren't, so these numbers are only for information. The atoms then move, by 4.0 amu^½ Å in mass-weighted distance, and give 1.16 eV to phonons, so the emission peaks at 2.32 eV. Of that relaxation, 0.29 eV is the correction for the cell's size, mostly for the ions' polarisation beyond it. The motion and its forces are only those within the cell. By the forces that set off that motion, the phonons' mean energy is 59 meV, and so the Huang–Rhys factor is 20. That makes the band 0.61 eV wide at half its height in the cold, and 0.68 eV at 300 K. The two states' parabolas cross 1.2 eV up, which is the classical barrier to capture without light. Any error in HSE06's gap passes into these energies.", "At a charge of +1 at least one starting structure didn't settle, or rearranged the whole cell, and is left out.", "These further numbers aren't settled. A state at a charge of +1 isn't counted, since this method can't put a further, loosely held hole on the same footing as the trapped first one. If it is counted, then by r²SCAN's own states, at +1, 0 and −1, without the trapped one, (+1/0) lies 0.72 eV above the valence-band top."]}, "run_times": {"this_property": ["Our DFT code, r²SCAN single point (42 atoms, 3×3×3 k-mesh): 34 s on 4 vCPUs (Intel Xeon).", "Our DFT code, HSE06 single point with band energies (42 atoms, 12 k-points, bands at 2 k-points): 5.6 min on 16 vCPUs (Intel Xeon).", "Our DFT code, r²SCAN single point with band energies (42 atoms, 36 k-points, bands at 4 k-points): 8 s on 16 vCPUs (AMD EPYC).", "Our DFT code, r²SCAN DFPT Γ-point phonons, permittivity and Born charges with their ground state (42 atoms, 3×3×3 k-mesh, further k-points of its own for the field's response): 3.0 min on 16 vCPUs (AMD EPYC).", "pydefect, finite-size charge corrections, 13 runs: 2 to 4 s each on 4 vCPUs, summing to 32 s.", "Its runs, timed or not, include those on the perfect crystal, and any on an element, but not those behind its hull of competing phases."]}}